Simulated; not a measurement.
{"material": "amorphous Si₀.₇Ca₀.₃O₁.₇ on 4H-SiC", "family": "amorphous insulators on GaN and silicon carbide", "design": {"channel": "4H-SiC", "host": "Si", "guest": "Ca", "share": 0.3, "nitrogen": 0}, "what": "one cell of amorphous Si₀.₇Ca₀.₃O₁.₇", "formula": "Ca13O73Si30", "method": "Quenched from the melt with the learned potential PET-MAD, which also gave the vibrations, and relaxed with its cell in r²SCAN (our DFT code). The gap with vibrations is from one snapshot, so its difference from the gap at rest is noisy. A gap is at Γ. It passes over one filled level for every 20 anions, and up to as many empty ones that are spread over fewer than ten atoms. The optical permittivity is from r²SCAN in VASP.", "check_against_measurements": {"summary": "Barriers for holes were compared with 18 photoemission values from three groups, mostly of simple oxides on GaN. A change of insulator within one group's values was 0.63 eV off, against 1.03 eV for predicting no change, but among the metal oxides alone it was hardly better than predicting no change. Barriers for electrons failed the same check (1.6 eV off, no better than no change), and oxynitrides, the interface's own dipole and the other properties are unchecked.", "properties": {"barrier for holes": {"bar": "missed, with an error in a change of 0.63 eV, where 0.5 was allowed and predicting no change gives 1.03", "least_change_taken_as_resolved": "0.65 eV"}}, "failed": {"barrier for electrons": "an error in a change of 1.63 eV, against a bar of 0.50 and 1.60 for predicting no change"}}, "known_limit": "Against 12 measured cases on GaN and SiC, ten of this method's conduction edges were within about 0.8 eV, as often high as low. MgO's was about 3 eV too low, and that of an oxide of Al and Ti 1.5 eV too high. So a change in the barrier for electrons between insulators was no better than predicting none.", "caveats": ["By our own rule, a cell is partly crystallised if its cations' strongest Bragg peak is over half a perfect crystal's. Glassy ones have 0.15 to 0.4 of it, and some lie between.", "The hybrid's gaps of these glasses can miss those of real films by about 2 eV either way. Silica's is 9.9 eV against a measured 8.9 (Afanas'ev and Stesmans, 2000), and MgO's barriers on GaN are 2.3 eV for holes and 0.1 for electrons, against a measured 1.2 and 2.8 (Supardan and colleagues, 2019)."], "quench_ps": 13.8, "partly_crystallised": false, "density_g_cm3": 2.37, "optical_permittivity_zz": 2.314, "gap_ev": {"r2scan": 4.848, "hse06": 5.855, "dielectric_dependent_pbe0": 8.362, "dielectric_dependent_pbe0_with_vibrations": 8.261}, "cations": {"Ca": {"anions_around": 5.615, "median_bond_angstrom": 2.358}, "Si": {"anions_around": 4.0, "median_bond_angstrom": 1.628}}, "largest_force_left_ev_angstrom": 0.057, "structure_from_learned_potential": {"lattice_angstrom": [[12.177, 0.0, 0.0], [0.0, 12.177, 0.0], [0.0, 0.0, 12.177]], "sites_fractional": [["O", 0.7833, 0.0703, 0.9992], ["O", 0.429, 0.0556, 0.613], ["O", 0.0692, 0.2619, 0.0185], ["O", 0.3576, 0.2515, 0.5581], ["Si", 0.4184, 0.8516, 0.8378], ["Si", 0.8701, 0.7271, 0.4475], ["Ca", 0.4783, 0.5546, 0.3158], ["Si", 0.0416, 0.1388, 0.9843], ["O", 0.4591, 0.4266, 0.4525], ["O", 0.8489, 0.938, 0.7032], ["O", 0.1311, 0.8241, 0.4426], ["Si", 0.7225, 0.9699, 0.7349], ["O", 0.4901, 0.9062, 0.4826], ["O", 0.0094, 0.7146, 0.0495], ["Ca", 0.2395, 0.2759, 0.9113], ["Si", 0.9619, 0.8787, 0.7412], ["Ca", 0.1851, 0.7354, 0.7124], ["O", 0.2864, 0.1837, 0.2098], ["O", 0.9186, 0.8519, 0.4401], ["Ca", 0.1586, 0.2484, 0.6017], ["O", 0.1768, 0.5864, 0.0994], ["Si", 0.2149, 0.2798, 0.274], ["O", 0.4288, 0.9638, 0.9147], ["Si", 0.6549, 0.3659, 0.9573], ["O", 0.372, 0.5311, 0.175], ["O", 0.6535, 0.2106, 0.2418], ["Si", 0.3505, 0.3663, 0.485], ["O", 0.7317, 0.2646, 0.9171], ["O", 0.53, 0.7292, 0.3309], ["O", 0.7928, 0.1739, 0.3956], ["O", 0.4806, 0.2188, 0.7327], ["O", 0.1827, 0.1357, 0.734], ["O", 0.6796, 0.8803, 0.8226], ["Si", 0.7866, 0.2087, 0.2683], ["O", 0.0409, 0.4438, 0.4797], ["O", 0.1994, 0.378, 0.7528], ["O", 0.4674, 0.2823, 0.1841], ["O", 0.417, 0.4209, 0.7304], ["O", 0.0202, 0.8285, 0.6292], ["Si", 0.8561, 0.0223, 0.1015], ["Si", 0.9857, 0.6927, 0.9201], ["Si", 0.521, 0.3438, 0.7598], ["O", 0.6173, 0.4224, 0.2898], ["Si", 0.1082, 0.7132, 0.3748], ["O", 0.5124, 0.7607, 0.8742], ["O", 0.6665, 0.8924, 0.3626], ["O", 0.764, 0.5982, 0.1163], ["O", 0.6086, 0.7543, 0.5332], ["Si", 0.5737, 0.8162, 0.4177], ["O", 0.9852, 0.5369, 0.1903], ["Si", 0.5934, 0.3253, 0.2047], ["Si", 0.7076, 0.1334, 0.9143], ["Si", 0.7697, 0.5923, 0.9877], ["O", 0.095, 0.6464, 0.8624], ["O", 0.5805, 0.1125, 0.9475], ["O", 0.0502, 0.0175, 0.5095], ["O", 0.8289, 0.4059, 0.4596], ["O", 0.6744, 0.5458, 0.568], ["Si", 0.0852, 0.5624, 0.5063], ["Ca", 0.6475, 0.0674, 0.4194], ["O", 0.1812, 0.611, 0.422], ["Si", 0.4648, 0.1826, 0.6039], ["O", 0.8399, 0.102, 0.208], ["Si", 0.2937, 0.4598, 0.7011], ["O", 0.9944, 0.6572, 0.44], ["O", 0.5652, 0.199, 0.5219], ["O", 0.1592, 0.0814, 0.9401], ["O", 0.2797, 0.4409, 0.9919], ["Si", 0.9308, 0.379, 0.5376], ["O", 0.7193, 0.4804, 0.9255], ["O", 0.0926, 0.7227, 0.2463], ["O", 0.6735, 0.6831, 0.7291], ["Si", 0.6412, 0.7543, 0.8386], ["Ca", 0.9759, 0.1429, 0.405], ["O", 0.0918, 0.5981, 0.6294], ["O", 0.9834, 0.2576, 0.5456], ["Ca", 0.7555, 0.4852, 0.7264], ["O", 0.9828, 0.0544, 0.0666], ["O", 0.4507, 0.8724, 0.7081], ["O", 0.3792, 0.1781, 0.0006], ["O", 0.8173, 0.7087, 0.5683], ["Si", 0.2673, 0.4816, 0.1177], ["Ca", 0.0121, 0.3523, 0.1663], ["Si", 0.104, 0.0735, 0.8142], ["Ca", 0.6427, 0.3751, 0.4946], ["Ca", 0.0496, 0.4873, 0.771], ["Ca", 0.809, 0.4998, 0.2803], ["O", 0.4616, 0.0592, 0.1252], ["O", 0.8278, 0.8996, 0.1273], ["O", 0.8446, 0.3194, 0.2285], ["Si", 0.03, 0.8916, 0.5063], ["Ca", 0.7244, 0.7821, 0.2128], ["O", 0.2726, 0.3241, 0.3851], ["O", 0.6355, 0.9714, 0.6311], ["Si", 0.3976, 0.1792, 0.1391], ["O", 0.99, 0.1362, 0.8572], ["O", 0.6292, 0.3678, 0.6927], ["O", 0.6372, 0.3649, 0.0859], ["O", 0.7023, 0.6975, 0.94], ["O", 0.3014, 0.796, 0.849], ["Ca", 0.28, 0.6224, 0.9264], ["Si", 0.689, 0.6708, 0.5926], ["O", 0.8898, 0.5953, 0.9186], ["O", 0.9164, 0.429, 0.6625], ["O", 0.066, 0.9497, 0.7834], ["Si", 0.06, 0.6346, 0.1469], ["O", 0.724, 0.0895, 0.7898], ["O", 0.2819, 0.582, 0.7457], ["Si", 0.5014, 0.9455, 0.6099], ["Si", 0.464, 0.0681, 0.9878], ["O", 0.204, 0.3857, 0.1904], ["O", 0.8023, 0.6816, 0.3476], ["O", 0.5399, 0.361, 0.8918], ["O", 0.2723, 0.4419, 0.5668], ["O", 0.9386, 0.7907, 0.8393], ["O", 0.0938, 0.2375, 0.2953]]}, "structure_after_r2scan": {"lattice_angstrom": [[12.347, -0.361, 0.228], [-0.361, 12.158, -0.106], [0.228, -0.106, 11.833]], "sites_fractional": [["O", 0.7665, 0.086, 0.0234], ["O", 0.4343, 0.0383, 0.6343], ["O", 0.0255, 0.3534, 0.9952], ["O", 0.3433, 0.2162, 0.5562], ["Si", 0.4228, 0.8308, 0.8366], ["Si", 0.88, 0.7138, 0.4563], ["Ca", 0.4853, 0.5491, 0.3546], ["Si", 0.0218, 0.2269, 0.9624], ["O", 0.4507, 0.3957, 0.4617], ["O", 0.8552, 0.9181, 0.7129], ["O", 0.1393, 0.8193, 0.4578], ["Si", 0.7327, 0.9596, 0.7408], ["O", 0.5161, 0.9139, 0.4805], ["O", 0.0275, 0.7075, 0.0612], ["Ca", 0.2983, 0.2981, 0.8946], ["Si", 0.9728, 0.8946, 0.7639], ["Ca", 0.1884, 0.7232, 0.708], ["O", 0.2758, 0.166, 0.2046], ["O", 0.9277, 0.8409, 0.4718], ["Ca", 0.1365, 0.1917, 0.5335], ["O", 0.1831, 0.5688, 0.1083], ["Si", 0.2027, 0.2579, 0.2721], ["O", 0.4337, 0.9442, 0.917], ["Si", 0.656, 0.3683, 0.9458], ["O", 0.3574, 0.5201, 0.2299], ["O", 0.6479, 0.2116, 0.2245], ["Si", 0.339, 0.3353, 0.4911], ["O", 0.727, 0.2653, 0.9089], ["O", 0.5301, 0.7267, 0.3439], ["O", 0.7577, 0.1914, 0.4021], ["O", 0.4758, 0.2247, 0.7269], ["O", 0.1651, 0.148, 0.7035], ["O", 0.6745, 0.868, 0.8227], ["Si", 0.773, 0.2239, 0.2721], ["O", 0.0314, 0.4303, 0.4807], ["O", 0.2077, 0.4188, 0.7966], ["O", 0.4608, 0.2731, 0.1832], ["O", 0.4077, 0.4163, 0.7388], ["O", 0.0487, 0.8579, 0.6528], ["Si", 0.8675, 0.0604, 0.1011], ["Si", 0.0055, 0.6906, 0.927], ["Si", 0.5186, 0.3528, 0.7491], ["O", 0.6121, 0.4177, 0.2904], ["Si", 0.1188, 0.7044, 0.3896], ["O", 0.5081, 0.74, 0.8768], ["O", 0.6728, 0.9021, 0.3267], ["O", 0.7702, 0.6123, 0.1069], ["O", 0.6577, 0.7834, 0.5169], ["Si", 0.593, 0.8237, 0.4062], ["O", 0.9854, 0.539, 0.2071], ["Si", 0.5855, 0.3245, 0.1978], ["Si", 0.708, 0.1332, 0.9188], ["Si", 0.7758, 0.5946, 0.9742], ["O", 0.1071, 0.635, 0.868], ["O", 0.5796, 0.1039, 0.939], ["O", 0.0568, 0.0195, 0.4917], ["O", 0.8174, 0.4081, 0.5026], ["O", 0.6307, 0.5589, 0.51], ["Si", 0.0763, 0.5489, 0.5201], ["Ca", 0.6112, 0.0706, 0.376], ["O", 0.1806, 0.6036, 0.4419], ["Si", 0.4537, 0.167, 0.6031], ["O", 0.8378, 0.1162, 0.2256], ["Si", 0.2929, 0.4645, 0.6986], ["O", 0.9982, 0.6476, 0.4487], ["O", 0.5481, 0.1832, 0.5093], ["O", 0.142, 0.1741, 0.9267], ["O", 0.3181, 0.4422, 0.0148], ["Si", 0.9256, 0.3594, 0.5504], ["O", 0.7302, 0.4787, 0.9126], ["O", 0.1142, 0.7162, 0.2573], ["O", 0.651, 0.6711, 0.7092], ["Si", 0.6333, 0.7394, 0.8282], ["Ca", 0.9324, 0.1125, 0.3968], ["O", 0.0749, 0.5829, 0.6475], ["O", 0.9605, 0.2355, 0.5302], ["Ca", 0.7749, 0.4898, 0.6799], ["O", 0.9681, 0.1463, 0.059], ["O", 0.4684, 0.8517, 0.7053], ["O", 0.3811, 0.1594, 0.9947], ["O", 0.8143, 0.6652, 0.5684], ["Si", 0.2754, 0.4753, 0.1404], ["Ca", 0.0085, 0.3582, 0.187], ["Si", 0.0852, 0.125, 0.8056], ["Ca", 0.6356, 0.3579, 0.4829], ["Ca", 0.0326, 0.4549, 0.8163], ["Ca", 0.797, 0.5159, 0.2665], ["O", 0.4566, 0.0517, 0.1287], ["O", 0.8798, 0.9341, 0.1167], ["O", 0.8341, 0.3363, 0.2353], ["Si", 0.0437, 0.8934, 0.5182], ["Ca", 0.7757, 0.8002, 0.1965], ["O", 0.2587, 0.2933, 0.3902], ["O", 0.6473, 0.9763, 0.6413], ["Si", 0.3905, 0.1671, 0.1366], ["O", 0.9786, 0.2007, 0.834], ["O", 0.6232, 0.3875, 0.6763], ["O", 0.6309, 0.3723, 0.0784], ["O", 0.7066, 0.688, 0.9199], ["O", 0.3027, 0.7802, 0.8482], ["Ca", 0.2802, 0.5966, 0.9127], ["Si", 0.6766, 0.6668, 0.5698], ["O", 0.8997, 0.602, 0.9152], ["O", 0.9234, 0.3983, 0.6826], ["O", 0.0344, 0.9994, 0.8207], ["Si", 0.0735, 0.6272, 0.1569], ["O", 0.7497, 0.0774, 0.8026], ["O", 0.3061, 0.5944, 0.7071], ["Si", 0.5186, 0.9423, 0.6162], ["Si", 0.4653, 0.0541, 0.9868], ["O", 0.199, 0.3655, 0.1912], ["O", 0.8214, 0.6927, 0.3414], ["O", 0.5412, 0.3625, 0.8845], ["O", 0.2606, 0.4077, 0.576], ["O", 0.9732, 0.7978, 0.856], ["O", 0.0811, 0.2138, 0.3008]]}, "run_times": ["r²SCAN and HSE06 on the channel's crystal in our DFT code (8 atoms): 8 s on 16 vCPUs (Intel Xeon).", "melt, quench and vibrations of the glass with PET-MAD, 6 runs (116 atoms): 2,373 to 3,043 s each on 4 vCPUs (AMD EPYC).", "r²SCAN relaxation of the glass in our DFT code, 6 runs (116 atoms): 282 to 1,093 s each on 16 vCPUs (AMD EPYC, Intel Xeon).", "levels of the glass in our DFT code, once with HSE06 and twice with dielectric-dependent PBE0, 6 runs (116 atoms): 269 to 482 s each on 16 vCPUs (AMD EPYC, Intel Xeon).", "melt and quench of the insulator on the channel with PET-MAD, 10 runs (288 atoms): 1,210 to 2,579 s each on 16 vCPUs (AMD EPYC).", "r²SCAN relaxation of the stack in our DFT code, 10 runs (384 atoms): 180 to 363 s each on 16 vCPUs (AMD EPYC, Intel Xeon)."]}